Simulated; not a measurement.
{"formula": "Sc3Hf4", "space_group": "P6_3/m", "property": "optical response and colour of a metal", "method": {"name": "r²SCAN", "program": "dft", "known_error": "In our tests on 21 metals, its reflectance near 633 nm missed the measured one by 4 percentage points in the median, but by 19 to 28 in copper, TiN and AuAl₂, and in an earlier test by 38 in VN."}, "notes": ["The spectrum is that of independent particles, without local fields or spin–orbit coupling. The free electrons' damping isn't calculated, but taken as 0.1 eV. The transitions between bands are smeared by 0.1 eV, and their lifetimes, which would smooth peaks and dips, are left out.", "A reflectance is a flat surface's at normal incidence, and the colour is that of its mirror reflection in daylight. They and ε are means over polarisations. The film is free-standing and has that mean ε, and the sunlight is AM1.5G. The sphere is far smaller than the wavelength, and a value for a range is a mean over photon energy. The dip is the lowest clear local minimum from 390 to 750 nm, and its place is only rough.", "The lowest plasmon is taken as the first energy at which ε₁ rises through zero with an ε₂ under 2, or under 5 if that zero is sharp. The strongest peak of energy loss can lie far higher. Over 8 eV ε₁ often grazes zero, so the plasmon can be many eV wide, and another zero could have counted. Its energy hasn't been tested against measurement."], "values": {"unscreened_plasma_energy_of_free_electrons_eV": 2.29, "polarisation_of_plasmon_and_onset": "none, as they are those of the mean ε", "lowest_plasmon_eV": 15.38, "interband_onset_eV": null, "reflectance_percent": {"450 nm": 55, "550 nm": 55, "633 nm": 51, "650 nm": 51}, "permittivity_at_633_nm": {"ε1": 4.4, "ε2": 21}, "dip_in_reflectance": {"wavelength_nm": 670, "reflectance_percent": 50}, "interband_ε2": {"0.5 eV": 51, "0.75 eV": 41, "1 eV": 33, "1.25 eV": 26, "1.5 eV": 22, "2 eV": 21, "3 eV": 15, "5 eV": 6.1}, "colour_CIELAB": {"L*": 78, "a*": -1, "b*": -2, "C*": 2}, "sunlight_absorbed_by_an_opaque_piece_percent": 44, "daylight_through_a_10_nm_film_percent": 21, "width_of_hyperbolic_range_eV": 0.0, "absorption_of_a_small_sphere_in_water_um2_per_um3": {"400 to 700 nm": 14, "700 to 1350 nm": 5.6}, "mean_interband_ε2_from_800_to_2500_nm": 33}, "structure": {"cell": {"a": 8.595, "c": 5.065}, "sites": [["Sc", "6h", 0.0503, 0.2457, 0.25], ["Hf", "2c", "1/3", "2/3", 0.25], ["Hf", "6h", 0.4856, 0.3862, 0.25]], "relaxed_in": "r²SCAN", "starting_structure": "a calculated one from the Alexandria database"}, "ground_state": {"method": "r²SCAN", "program": "dft", "energy_above_hull_meV_per_atom": 15, "magnetic_order": "none"}, "notes_on_the_results": {"notes": ["The mean ε₁ first rises through zero at 0.67 eV, but with an ε₂ of 44 that is too damped to count as a plasmon. The lowest zero that is sharp, or has little loss, is the plasmon at 15.38 eV.", "The mean ε₂ of the transitions between bands is already over 1 at 0.3 eV, the lowest energy that is looked at, so no onset is given. A clear window, in which it stays under 1 just above the plasmon, is looked for only where the plasmon lies under 5 eV.", "At 633 nm, by axis, ε is 6.2 + 18i across c and 0.93 + 26i along c. Depending on the polarisation, it reflects 47% across c and 58% along c, a contrast of 10 points by the unrounded values.", "The absorption of a small sphere of it in water has no strong, clear peak between 0.5 and 5 eV, but rises to 85 μm² per μm³ by 5 eV. The sphere's plasmon needs ε₁ near −3.5 and a small ε₂.", "From 7.07 eV to 7.82 eV, ε₁ is negative for one polarisation and positive for another, and that is the widest of several such stretches. But to count as hyperbolic it has to be larger in size than ε₂ in both, and no such range is 0.05 eV wide. Within that stretch it comes nearest at 7.36 eV, where ε is 0.69 + 3.4i across c and −1.5 + 2.3i along c."]}, "run_times": {"this_property": ["r²SCAN single point with independent-particle optics (14 atoms, 225 k-points, 299 bands, k·p interpolation between the k-points): 3.3 min on 4 vCPUs (Intel Xeon)."]}}